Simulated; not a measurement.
{"formula": "YbPO4", "space_group": "I4_1/a", "property": "band gap and magnetic moments under pressure", "method": {"name": "r²SCAN, from cells of slightly less and more volume with the shape and atoms relaxed, at 0 K", "program": "dft", "known_error": "In our tests of r²SCAN on nine mostly stiff crystals without moments, the gap's dE/d ln V was on average 1.0 eV from the measured one and its dE/dP 7 meV per GPa, though a soft crystal's error per GPa can be many times that, and those tests say nothing of a magnet's slopes."}, "notes": ["The values leave out spin–orbit coupling.", "The remaining notes are on the crystal's structure and ground state.", "A real form can lie above another if it is made at high pressure or temperature. DFT can also misrank two forms, as r²SCAN puts rutile above anatase, and hcp Co above bcc.", "r²SCAN binds trivalent Yb too weakly, by about 0.6 eV for each Yb atom beyond its usual error, and divalent YbCl₂ by 0.4, in our tests against measurement. It also puts Yb's filled 4f levels too high, which narrows the gap of a compound of divalent Yb or closes it.", "Beside the open 4f shell of trivalent Ce, Eu or Yb, the gap in r²SCAN usually opens at the 4f levels, and was 4 to 8 times too narrow in our tests on five oxides.", "With spin–orbit coupling a gap in r²SCAN is usually too narrow, so it needn't be nearer the real one than the gap without.", "r²SCAN can choose the wrong magnetic order, or give one to a crystal that really has none."], "caution": "Some of these results are doubtful; see the notes after them.", "structure": {"origin_choice": 2, "cell": {"a": 4.781, "c": 11.015}, "sites": [["Yb", "4a", 0, 0.25, 0.125], ["P", "4b", 0, 0.25, 0.625], ["O", "16f", 0.1278, 0.0076, 0.6998]], "relaxed_in": "r²SCAN", "starting_structure": "a calculated one from the Materials Project"}, "values": {"gap_slope_with_pressure_meV_per_GPa": null, "gap_slope_with_log_volume_eV": null, "least_direct_gap_slope_with_log_volume_eV": null, "log_moment_slope_with_log_volume": null, "hydrostatic_bulk_modulus_GPa": null}, "ground_state": {"method": "r²SCAN", "program": "dft", "energy_above_hull_meV_per_atom": 66, "band_gap_eV": 0.57, "band_gap_with_spin_orbit_eV": 0.0, "magnetic_order": "ferromagnetic", "kind_of_order_is_decided_in_this_method": false}, "notes_on_the_results": {"notes": ["Under pressure the energy jumps in a strained cell, as it does where the electrons end in another state, so no slope is given.", "Its elastic constants didn't settle whether the structure is mechanically stable, and these results are for it with its symmetry kept.", "The remaining notes are on the crystal's structure and ground state.", "The crystal lies 66 meV per atom above another structure of this formula, a measured one (COD 9001660) in space group I4_1/amd.", "The magnetic order is undecided, since the lowest states are too close to rank with confidence.", "The gap depends on the order: in r²SCAN and on the same k-points, another state, with opposed spins and no net moment, has a gap that is 0.06 eV wider."]}, "run_times": {"this_property": ["r²SCAN relaxation in a fixed cell, 2 runs (12 atoms, 288 k-points, spin-polarised, 5 steps): 63 s to 1.8 min each on 16 vCPUs (AMD EPYC)."]}}